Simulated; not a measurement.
{"material": "amorphous SiO₂/largely crystalline HfO₂ with an oxide layer of 75% B and 25% Li", "family": "dipole layers between amorphous silica and largely crystalline hafnia", "design": {"dopant": "Li", "codopant": "B", "share": 75}, "added_cations_1e14_per_cm2": {"B": 5.44, "Li": 1.81}, "method": "Learned potentials made this structure. NEP89 quenched the two films, and PET-MAD relaxed them, and then, with every mass set to 25 u, melted the middle of the stack at 5000 K, held it at 3200 K for 4.5 ps, cooled it to 1400 K in 9 ps and then to 100 K, and relaxed it. r²SCAN at 500 eV (PAW, Γ point, dipole correction) then relaxed it for up to 12 steps, towards 0.12 eV/Å. Atoms tagged 0 stayed where the potentials put them, and those tagged 2 moved as one body. The undoped stacks' and crystalline oxides' values were calculated beforehand in the DFT code, with the same PAW files. A threshold shift is the vacuum step of a blank, which is the same stack with a layer of HfO₂, less this stack's.", "check_against_measurements": "This method missed its check: for six elements, differences between mean shifts were 0.32 V off, where 0.25 was allowed and predicting no change gives 0.44. That supports a large change's direction, and not its size. The other quantities are unchecked. No measured shift was compared for B. No measured shift was compared for Li.", "limits": "There is no silicon channel, gate metal or fixed charge, and the layer was put at the interface by hand. The potentials have no explicit long-range electrostatics. PET-MAD's energies favour large dipoles more than r²SCAN's do, so it probably exaggerates differences between layers. The slab's free faces can set its gap. The melt's height is fixed by an assumed volume for each oxide, which the added thickness mostly repeats.", "note": "This is one small glass. Its step scatters from glass to glass by 0.6 to 1.2 V, depending on the layer, so only the mean of many is a prediction. A state's shares are as the DFT code divides it among the atoms, and another division would give other shares.", "zero_of_the_shifts": "The blank only adds HfO₂ to HfO₂, which should shift nothing, yet its vacuum step lies 0.26 ± 0.05 V from that of the stack with no layer, for an unknown cause. So the zero of these shifts is unsure by about that much, and those from the blank were mostly more negative than the measured ones.", "threshold_shift_of_all_cells_V": {"mean": -0.619, "standard_error": 0.096, "cells": 128, "mean_from_the_stack_with_no_layer": -0.355}, "r2SCAN": {"vacuum_step_hafnia_less_silica_eV": -1.157, "slab_gap_eV": 4.396, "highest_filled_state_shares": {"O": 0.95, "Si": 0.0, "Hf": 0.04, "B": 0.0, "Li": 0.0}, "lowest_empty_state_shares": {"O": 0.4, "Si": 0.0, "Hf": 0.6, "B": 0.0, "Li": 0.0}, "threshold_shift_V": 0.054, "largest_force_left_eV_per_angstrom": 0.082, "dopants": {"B": {"effective_coordination_number": 3.09, "oxygen_bond_angstrom": 1.388, "share_of_its_oxygens_on_Si": 0.19, "share_of_its_oxygens_on_Hf": 0.69}, "Li": {"effective_coordination_number": 2.99, "oxygen_bond_angstrom": 1.986, "share_of_its_oxygens_on_Si": 0.29, "share_of_its_oxygens_on_Hf": 0.57}}, "Si_O_Si_bridges": 45, "oxygens_on_one_Si": 6, "O_O_bonds": 0}, "structure_from_the_learned_potentials": {"cell_angstrom": [10.5, 10.5, 28.0], "elements": "O Si O Si O O Si Si O Si O Si O O O O Si O O O O Si Si O O O Si O O O O O Si O O O O Si O O O O Si O O Si Si Si O O O Si O O Si O O O O O O Si Si O O O O O Si Si Si Si O O O O O Hf O Hf O Hf O O O O Hf O O O Hf O O O Hf Hf O O O O O Hf O O O Hf O O O O O Hf Hf Hf Hf Hf Hf O O Hf O O O O Hf Hf O Hf O O Hf O Hf O O O O Hf Hf Hf O O O O O O B B B Li Li O O B B O O B O O O O", "tags": "110001111000001110101000011001101010100010010100000011001001111111111100121211121111221212211211111221221222122112122122212212122222111122121211111111111111111111", "positions_angstrom": [[2.382, 10.365, 10.544], [5.983, 2.704, 10.691], [5.775, 4.204, 5.396], [0.482, 7.724, 6.04], [7.397, 4.171, 7.406], [2.426, 3.685, 9.785], [5.734, 10.35, 10.55], [2.257, 6.507, 11.869], [4.815, 3.778, 10.561], [7.151, 4.893, 5.96], [1.87, 5.605, 8.275], [2.647, 4.184, 8.285], [4.549, 8.046, 6.298], [10.038, 4.964, 7.271], [7.006, 2.614, 9.474], [6.983, 5.281, 10.281], [6.277, 6.648, 9.789], [0.224, 9.252, 5.495], [7.474, 7.765, 9.69], [6.677, 8.81, 7.41], [5.149, 1.323, 10.788], [1.114, 0.074, 5.948], [10.056, 5.0, 5.64], [2.691, 8.866, 8.201], [0.391, 0.531, 7.316], [3.26, 5.195, 11.844], [3.304, 3.739, 11.127], [0.072, 7.45, 7.615], [1.223, 1.496, 5.167], [10.022, 5.673, 9.673], [8.607, 1.096, 11.876], [8.544, 4.627, 5.136], [2.993, 9.006, 9.854], [0.797, 4.043, 5.16], [2.886, 2.374, 11.885], [3.434, 2.932, 5.451], [6.847, 10.367, 9.406], [5.918, 7.465, 6.929], [4.088, 4.281, 7.55], [10.306, 6.548, 5.158], [2.307, 7.204, 13.297], [8.363, 1.619, 7.501], [0.286, 5.98, 8.296], [10.205, 3.264, 11.009], [2.669, 10.062, 6.001], [7.375, 4.768, 11.786], [9.507, 0.617, 8.124], [7.537, 9.067, 8.756], [5.611, 6.534, 8.221], [2.092, 7.518, 5.988], [8.942, 9.605, 8.228], [4.738, 3.371, 6.354], [4.096, 2.061, 14.822], [9.898, 1.123, 9.609], [7.131, 2.637, 7.891], [1.788, 3.089, 7.413], [8.904, 5.124, 12.042], [5.706, 2.26, 7.124], [6.842, 6.506, 5.992], [6.636, 5.575, 12.967], [2.521, 7.631, 10.651], [9.95, 1.654, 11.116], [5.849, 6.999, 12.813], [4.61, 9.278, 10.108], [5.477, 7.089, 11.208], [0.862, 5.702, 11.762], [6.627, 10.159, 11.891], [2.866, 0.106, 13.186], [2.256, 0.84, 11.887], [10.176, 4.891, 11.084], [1.808, 2.898, 5.776], [3.081, 8.616, 6.635], [5.296, 4.037, 15.465], [2.005, 9.02, 22.86], [8.981, 0.328, 19.194], [5.506, 9.018, 22.856], [4.122, 8.91, 17.924], [0.337, 6.825, 18.741], [8.933, 5.57, 19.255], [3.756, 2.621, 22.423], [5.527, 5.527, 19.202], [3.64, 1.632, 18.619], [1.993, 7.987, 18.836], [5.406, 2.674, 18.808], [3.758, 4.09, 21.032], [7.258, 4.089, 21.041], [5.583, 4.337, 17.517], [2.014, 6.577, 22.805], [6.868, 8.136, 13.362], [0.255, 4.093, 21.044], [7.255, 2.616, 22.427], [0.049, 3.066, 17.08], [9.0, 2.821, 19.069], [9.005, 6.576, 22.812], [3.121, 6.846, 15.083], [0.182, 1.541, 18.674], [5.572, 8.061, 19.425], [0.481, 0.357, 17.088], [2.027, 5.463, 18.999], [2.009, 3.769, 22.852], [7.26, 1.364, 20.841], [3.833, 7.043, 18.776], [3.764, 6.618, 20.846], [0.248, 1.367, 20.846], [2.776, 8.806, 15.624], [5.508, 5.208, 21.329], [0.253, 9.339, 21.047], [7.258, 6.617, 20.85], [5.612, 9.798, 14.571], [3.754, 9.338, 21.04], [9.004, 3.768, 22.86], [8.943, 4.262, 17.68], [1.713, 4.265, 17.274], [3.757, 7.87, 22.433], [2.013, 9.548, 17.451], [0.255, 7.872, 22.44], [9.006, 5.209, 21.336], [2.037, 0.218, 19.196], [5.507, 1.325, 22.792], [7.256, 7.869, 22.437], [3.754, 1.364, 20.841], [9.012, 7.979, 18.479], [7.258, 9.336, 21.042], [5.507, 6.574, 22.806], [3.83, 0.074, 14.916], [0.254, 2.621, 22.43], [7.281, 3.183, 17.265], [5.507, 10.452, 21.323], [0.258, 6.619, 20.855], [9.004, 9.02, 22.864], [2.004, 10.456, 21.329], [5.503, 3.766, 22.853], [7.206, 6.96, 18.781], [4.205, 6.175, 17.018], [0.048, 5.553, 17.255], [1.977, 2.732, 18.754], [2.004, 1.329, 22.797], [9.004, 10.456, 21.33], [7.309, 1.612, 18.713], [2.009, 5.209, 21.33], [6.922, 3.217, 11.922], [9.002, 1.326, 22.804], [3.346, 0.591, 16.886], [7.248, 5.703, 17.196], [8.659, 9.221, 16.46], [7.851, 10.278, 13.776], [5.39, 9.21, 18.511], [6.716, 9.403, 13.891], [4.33, 3.096, 15.625], [9.514, 0.351, 15.85], [6.132, 5.451, 14.796], [2.165, 5.207, 15.582], [3.702, 3.25, 16.933], [7.764, 0.223, 12.479], [9.488, 8.535, 17.299], [0.649, 1.046, 12.008], [0.284, 8.242, 17.058], [7.464, 9.741, 17.01], [7.309, 0.561, 16.965], [6.607, 8.846, 17.592], [4.811, 6.791, 14.027], [5.517, 0.044, 19.094]]}, "structure_after_r2SCAN": {"cell_angstrom": [10.5, 10.5, 28.0], "elements": "O Si O Si O O Si Si O Si O Si O O O O Si O O O O Si Si O O O Si O O O O O Si O O O O Si O O O O Si O O Si Si Si O O O Si O O Si O O O O O O Si Si O O O O O Si Si Si Si O O O O O Hf O Hf O Hf O O O O Hf O O O Hf O O O Hf Hf O O O O O Hf O O O Hf O O O O O Hf Hf Hf Hf Hf Hf O O Hf O O O O Hf Hf O Hf O O Hf O Hf O O O O Hf Hf Hf O O O O O O B B B Li Li O O B B O O B O O O O", "tags": "110001111000001110101000011001101010100010010100000011001001111111111100121211121111221212211211111221221222122112122122212212122222111122121211111111111111111111", "positions_angstrom": [[2.342, 10.403, 10.461], [5.967, 2.731, 10.681], [5.775, 4.204, 5.396], [0.482, 7.724, 6.04], [7.397, 4.171, 7.406], [2.422, 3.68, 9.776], [5.712, 10.375, 10.526], [2.217, 6.522, 11.788], [4.804, 3.81, 10.55], [7.151, 4.893, 5.96], [1.87, 5.605, 8.275], [2.647, 4.184, 8.285], [4.549, 8.046, 6.298], [10.038, 4.964, 7.271], [7.004, 2.63, 9.474], [6.988, 5.287, 10.289], [6.283, 6.648, 9.781], [0.224, 9.252, 5.495], [7.483, 7.762, 9.681], [6.677, 8.81, 7.41], [5.126, 1.351, 10.739], [1.114, 0.074, 5.948], [10.056, 5.0, 5.64], [2.691, 8.866, 8.201], [0.391, 0.531, 7.316], [3.238, 5.224, 11.814], [3.293, 3.759, 11.119], [0.072, 7.45, 7.615], [1.223, 1.496, 5.167], [9.982, 5.689, 9.653], [8.586, 1.13, 11.865], [8.544, 4.627, 5.136], [2.973, 9.027, 9.834], [0.797, 4.043, 5.16], [2.869, 2.39, 11.864], [3.434, 2.932, 5.451], [6.832, 10.366, 9.389], [5.918, 7.465, 6.929], [4.088, 4.281, 7.55], [10.306, 6.548, 5.158], [2.223, 7.274, 13.175], [8.363, 1.619, 7.501], [0.286, 5.98, 8.296], [10.154, 3.276, 10.965], [2.669, 10.062, 6.001], [7.35, 4.783, 11.805], [9.507, 0.617, 8.124], [7.537, 9.067, 8.756], [5.611, 6.534, 8.221], [2.092, 7.518, 5.988], [8.942, 9.605, 8.228], [4.738, 3.371, 6.354], [4.061, 2.046, 14.642], [9.891, 1.111, 9.606], [7.131, 2.637, 7.891], [1.788, 3.089, 7.413], [8.885, 5.126, 12.056], [5.706, 2.26, 7.124], [6.842, 6.506, 5.992], [6.605, 5.605, 12.972], [2.49, 7.634, 10.573], [9.926, 1.671, 11.099], [5.819, 7.024, 12.78], [4.58, 9.302, 10.12], [5.46, 7.097, 11.172], [0.845, 5.68, 11.705], [6.604, 10.203, 11.867], [2.873, 0.068, 13.051], [2.235, 0.862, 11.813], [10.129, 4.897, 11.06], [1.808, 2.898, 5.776], [3.081, 8.616, 6.635], [5.084, 4.141, 15.239], [1.769, 9.07, 22.611], [8.746, 0.365, 18.946], [5.269, 9.068, 22.607], [3.893, 8.973, 17.714], [0.107, 6.862, 18.492], [8.68, 5.605, 18.994], [3.52, 2.67, 22.174], [5.31, 5.572, 18.962], [3.398, 1.678, 18.39], [1.752, 8.036, 18.583], [5.163, 2.714, 18.593], [3.522, 4.14, 20.783], [7.021, 4.139, 20.792], [5.341, 4.361, 17.309], [1.778, 6.627, 22.556], [6.863, 8.155, 13.308], [0.018, 4.143, 20.795], [7.018, 2.666, 22.178], [-0.181, 3.098, 16.826], [8.773, 2.861, 18.816], [8.768, 6.626, 22.563], [3.011, 6.884, 14.957], [-0.059, 1.574, 18.408], [5.344, 8.108, 19.217], [0.216, 0.383, 16.826], [1.804, 5.514, 18.748], [1.772, 3.819, 22.603], [7.023, 1.414, 20.592], [3.597, 7.114, 18.561], [3.527, 6.668, 20.597], [0.011, 1.417, 20.597], [2.618, 8.842, 15.439], [5.272, 5.257, 21.08], [0.016, 9.388, 20.798], [7.022, 6.666, 20.601], [5.572, 9.795, 14.504], [3.518, 9.388, 20.791], [8.767, 3.817, 22.611], [8.713, 4.288, 17.427], [1.484, 4.302, 17.028], [3.52, 7.919, 22.184], [1.757, 9.596, 17.201], [0.019, 7.922, 22.191], [8.769, 5.258, 21.087], [1.786, 0.267, 18.945], [5.27, 1.374, 22.543], [7.019, 7.918, 22.188], [3.518, 1.413, 20.592], [8.778, 8.014, 18.247], [7.021, 9.386, 20.793], [5.27, 6.624, 22.557], [3.77, 0.07, 14.798], [0.017, 2.67, 22.181], [7.036, 3.217, 17.039], [5.27, 10.502, 21.074], [0.021, 6.669, 20.606], [8.767, 9.069, 22.615], [1.767, 10.505, 21.08], [5.266, 3.816, 22.604], [6.963, 7.0, 18.528], [4.015, 6.242, 16.816], [-0.177, 5.582, 17.02], [1.742, 2.781, 18.502], [1.767, 1.378, 22.548], [8.767, 10.506, 21.081], [7.073, 1.646, 18.47], [1.772, 5.259, 21.081], [6.886, 3.232, 11.93], [8.765, 1.375, 22.554], [3.096, 0.644, 16.661], [7.0, 5.75, 16.909], [8.404, 9.218, 16.216], [7.823, 10.306, 13.75], [5.164, 9.249, 18.293], [6.686, 9.413, 13.842], [4.179, 3.14, 15.396], [9.222, 0.326, 15.516], [6.132, 5.601, 14.877], [1.981, 5.263, 15.367], [3.496, 3.286, 16.684], [7.739, 0.259, 12.457], [9.245, 8.556, 17.058], [0.635, 1.074, 11.981], [0.041, 8.267, 16.809], [7.228, 9.758, 16.779], [7.091, 0.582, 16.739], [6.367, 8.873, 17.366], [4.742, 6.874, 13.953], [5.302, 0.086, 18.859]]}, "run_times": ["melt and quench of 2 cells with the learned potential PET-MAD, 64 runs (162 atoms): 2,270 to 5,914 s each on 4 vCPUs (AMD EPYC, Intel Xeon).", "r²SCAN relaxation, 128 runs (162 atoms): 100 to 643 s each on 16 vCPUs (AMD EPYC, Intel Xeon).", "HSE06 single point, 4 runs (162 atoms): 391 to 588 s each on 16 vCPUs (AMD EPYC)."]}